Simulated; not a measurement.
{"material": "amorphous Zr₄₅Hf₃₆Mg₁₉ oxide", "nominal_atomic_percent": {"Hf": 12.81, "Mg": 6.76, "O": 64.41, "Zr": 16.01}, "how_its_cells_were_made": "The learned potential PET-MAD-S 1.6 cooled 6 melts of about 100 atoms (starting temperature 4300 to 4500 K) at 95 to 290 K/ps, with its pressure corrected to DFT's, to 45% of their starting temperature, and then to 300 K in a few ps. VASP, in r²SCAN+rVV10 without spin, then relaxed each glass's atoms and volume at 0 K. Springs kept the hot anions from pairing. So fast a quench leaves more disorder than a real glass has, and the composition may really crystallise or unmix.", "cell": "Number 5 of 6. One cell's values scatter about the glass's.", "atoms_in_the_cell": {"Hf": 12, "Mg": 7, "O": 63, "Zr": 16}, "structure": {"method": "A learned potential's quench, last relaxed in r²SCAN+rVV10 by our DFT code.", "cubic_cell_side_angstrom": 10.727, "positions_angstrom": {"Hf": [[6.62, 0.9, 4.49], [8.62, 6.53, 7.74], [3.45, 2.01, 2.77], [2.81, 7.24, 6.66], [0.6, 7.86, 10.09], [6.0, 7.77, 6.05], [0.28, 6.55, 4.88], [6.73, 3.84, 6.47], [5.62, 7.85, 9.27], [7.99, 0.7, 1.7], [10.08, 3.48, 5.34], [9.92, 8.14, 2.15]], "Mg": [[3.99, 5.4, 4.37], [9.96, 2.6, 0.68], [0.03, 4.26, 8.02], [10.07, 1.38, 8.29], [8.48, 8.66, 4.53], [1.2, 0.05, 0.14], [1.49, 1.53, 5.88]], "O": [[2.4, 0.94, 4.28], [7.0, 5.95, 6.57], [0.79, 3.72, 1.1], [5.8, 9.92, 5.8], [1.8, 6.6, 0.48], [9.86, 7.85, 8.69], [8.34, 9.23, 1.5], [3.24, 4.43, 0.71], [9.57, 2.9, 7.19], [4.63, 6.39, 10.33], [7.99, 2.05, 0.22], [2.18, 6.02, 5.17], [6.43, 4.39, 0.37], [5.71, 4.9, 3.31], [3.04, 9.44, 0.58], [3.17, 5.43, 7.58], [8.75, 10.68, 7.81], [8.12, 4.09, 4.92], [4.81, 3.92, 5.97], [6.06, 0.82, 9.35], [9.23, 6.94, 3.71], [6.81, 7.56, 4.14], [10.13, 9.48, 3.75], [9.76, 6.97, 0.51], [6.83, 6.67, 1.62], [7.44, 10.07, 3.66], [6.8, 3.61, 8.39], [4.69, 7.34, 7.59], [1.98, 7.28, 8.72], [6.85, 1.69, 6.33], [3.18, 1.39, 7.05], [3.04, 9.37, 6.44], [4.26, 7.45, 5.14], [0.92, 9.66, 9.16], [0.84, 7.98, 6.26], [7.56, 1.96, 3.17], [10.6, 1.68, 4.6], [2.86, 0.84, 9.85], [2.04, 9.37, 3.57], [1.93, 1.24, 1.71], [5.65, 8.75, 0.31], [4.44, 9.66, 8.86], [0.24, 4.68, 3.93], [9.36, 5.14, 9.16], [6.09, 0.05, 1.52], [1.65, 4.03, 9.12], [0.36, 1.75, 9.98], [10.03, 0.92, 1.8], [4.08, 3.29, 9.19], [0.93, 7.02, 2.87], [0.62, 9.09, 1.1], [8.67, 4.7, 1.89], [4.77, 0.97, 3.9], [3.52, 6.36, 2.52], [4.39, 1.98, 0.92], [6.88, 8.69, 7.83], [1.35, 3.4, 6.42], [2.99, 3.83, 3.31], [10.07, 5.51, 6.47], [7.3, 6.68, 9.36], [4.48, 8.99, 2.94], [8.88, 8.12, 6.31], [0.69, 0.27, 7.1]], "Zr": [[4.61, 10.59, 0.06], [2.9, 5.65, 9.62], [5.03, 5.39, 1.44], [3.24, 3.47, 7.27], [8.25, 5.6, 0.1], [3.71, 9.93, 4.6], [6.05, 2.78, 9.99], [10.3, 9.27, 7.31], [0.57, 0.32, 3.26], [6.75, 10.7, 7.66], [6.42, 8.72, 2.23], [2.64, 8.18, 2.07], [2.66, 10.5, 8.1], [7.67, 5.5, 3.39], [2.28, 2.71, 10.54], [1.63, 5.07, 2.26]]}}, "density": {"method": "The volume that VASP's r²SCAN+rVV10 gave after the learned potential's quench.", "known_error": "It was 4% from the measured density (root mean square) in 45 oxide glasses and dense films.", "g_per_cm3": 6.43}, "thermal_conductivity": {"method": "Calculated by the harmonic theory of Allen and Feldman, in r²SCAN+rVV10 without spin, by our plane-wave PAW DFT code. That relaxed the cell's atoms again at its volume, to 0.003 eV/Å, and found its force constants by perturbation theory, at 500 eV and Γ. They were interpolated to 4×4×4 wavevectors, with the long-ranged forces of the Born charges. A mode's diffusivity sums its couplings to the others by the heat flux, and we gave that sum's delta function a Gaussian's standard deviation of 1.2 meV, which is four spacings of the lower half of the modes. The modes have Bose–Einstein statistics, and the structure is frozen at every temperature. Anharmonicity, the long free paths of sound waves, any electrons' heat and a film's interfaces are left out.", "known_error": "It usually reads low, and it failed its check on films. For about 55 bulk oxide glasses at room temperature, it gave a median 0.8 of the measured value, and 0.65 to 1.1 for eight in ten. About a quarter of those were measured as diffusivities, which we multiplied by our own heat capacities. For 19 oxide and nitride films the median was 0.8 too, but that range was 0.5 to 1.6, and it predicted the changes between one laboratory's films no better than assuming none. In–Zn and In–Ga–Zn oxides read 0.45 to 0.75, and no oxide of Hf or Zr could be checked. Other temperatures are nearly unchecked, and the cold values can be much lower still, as Si₃N₄'s was at 100 K.", "cautions": ["Some of these results are doubtful; see the notes after them."], "at_300_k_w_per_m_k": 0.895, "along_x_y_and_z_at_300_k_w_per_m_k": [0.9, 0.856, 0.93], "by_temperature_w_per_m_k": {"100 K": 0.435, "150 K": 0.612, "200 K": 0.74, "250 K": 0.831, "300 K": 0.895, "400 K": 0.974, "500 K": 1.02, "600 K": 1.04}, "notes_on_the_results": {"cautions": ["In this cell, some interpolated modes away from Γ are imaginary, and are left out."]}}, "dielectric_response": {"method": "Perturbation theory in r²SCAN+rVV10 by our DFT code, on a shifted 2×2×2 mesh, with the ions' part from the harmonic modes at Γ. One soft mode can dominate that part in a cell.", "known_error": "These weren't themselves checked against measurements. In 356 oxide cells both constants were a median 2% above those of a method in VASP, whose static constant erred by about 25% against measured oxides. That one was 1.6 to 1.8 times too high for five of nine films with much La or Zr, and only 0.4 to 0.6 of the four highest measured constants, those of Nb₂O₅, SrTa₂O₆, LaLuO₃ and a bismuth borate.", "electronic_dielectric_constant": 4.23, "static_dielectric_constant": 19.8, "mean_born_charges_e": {"Hf": 4.92, "Mg": 2.17, "O": -2.46, "Zr": 5.03}}, "notes_on_the_results": {"remarks": ["1 of the 6 melts showed Bragg peaks at first, and ended amorphous only when cooled again, faster."]}, "run_times": ["r²SCAN+rVV10 relaxation, perturbation theory with a field and Allen–Feldman sums in our DFT code (98 atoms): 569 s on 16 vCPUs (AMD EPYC)."]}